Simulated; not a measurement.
{"formula": "LuPtSb", "space_group": "F-43m", "property": "lattice thermal conductivity", "of": {"temperature_K": 600}, "method": {"name": "the phonons' Boltzmann equation with three-phonon, four-phonon and isotope scattering, and wave-like tunnelling between branches, on forces from r²SCAN", "program": "The DFT code, phono3py 4.13 and FourPhonon 1.3, with our own scripts for the force constants", "known_error": "In our test of r²SCAN near 300 K on 44 crystals that are bonded in three dimensions, it lay typically 13% above single crystals' measured values and 50% above polycrystals', and one in ten was off by a factor of 2."}, "notes": ["The crystal is taken as perfectly ordered, and any mixing of its elements on one kind of site, as in a solid solution, would usually lower the conductivity, and greatly if their masses differ widely.", "The conductivity is a mean over directions, for the perfect lattice as it is at 0 K, whether or not that survives to this temperature.", "The force constants were fitted to the forces in 78 randomly displaced supercells, without the long-range forces of Born charges, for which the crystal's gap in r²SCAN is too narrow.", "The strongest bonds set the cubic forces' share, which says little of a loosely held atom.", "The carriers' medians are weighted by the heat that each mode carries, and that of the free path needn't be the product of the other two. These medians follow whichever modes still carry the heat, so more scattering can raise them.", "Branches are counted from the lowest at each wavevector.", "The phonons' mesh has 4,913 wavevectors, and a listed mode's share of the heat is that of all its equivalent wavevectors together. The modes nearest Γ also stand for the longer waves that the mesh misses, so their shares, and those of the lowest frequencies, depend on the mesh.", "Tunnelling between branches is in the conductivity, and is left out of the shares of the heat and of the medians.", "The grains' walls are taken to scatter every phonon.", "Wavevectors q are in the reciprocal axes of the conventional cell.", "The values leave out spin–orbit coupling.", "The remaining notes are on the crystal's structure and ground state.", "With spin–orbit coupling a gap in r²SCAN is usually too narrow, so it needn't be nearer the real one than the gap without."], "caution": "The crystal's structure or ground state is in some doubt; see the notes after the results.", "structure": {"cell": {"a": 6.494}, "sites": [["Lu", "4a", 0, 0, 0], ["Pt", "4c", 0.25, 0.25, 0.25], ["Sb", "4b", 0.5, 0.5, 0.5]], "relaxed_in": "r²SCAN", "starting_structure": "a calculated one from the Materials Project"}, "values": {"conductivity_W_per_m_K": 3.7, "isotopically_pure_conductivity_W_per_m_K": 3.7, "conductivity_in_100_nm_grains_W_per_m_K": 2.7, "frequency_below_which_heat_is_carried_in_100_nm_grains_cm-1": {"50%": 65, "90%": 128}, "percent_of_heat_by_the_lowest_three_branches_in_100_nm_grains": 71, "lattice_thermal_diffusivity_mm2_per_s": 2.0, "isochoric_heat_capacity_MJ_per_m3_K": 1.8, "heat_carriers": {"median_free_path_nm": 18, "median_speed_km_per_s": 1.9, "median_lifetime_ps": 8.5, "percent_of_heat_capacity_that_carries_half_the_heat": 2.5}, "frequency_below_which_heat_is_carried_cm-1": {"50%": 54, "90%": 125}, "percent_of_heat_by_frequency_cm-1": {"0 to 20": 11, "20 to 40": 26, "40 to 60": 19, "60 to 80": 17, "80 to 100": 5, "100 to 120": 9, "120 to 140": 10, "over 140": 3}, "percent_of_heat_by_branch": {"1": 27, "2": 20, "3": 31, "4": 6, "5": 6, "6": 6, "7 to 9": 3}, "modes_that_carry_the_most_heat": [{"branch": 3, "at": "q = (2/17, 0, 0)", "equivalent_wavevectors": 6, "frequency_cm-1": 23, "speed_km_per_s": 3.8, "lifetime_ps": 80, "percent_of_heat": 4.0}, {"branch": 3, "at": "q = (1/17, 1/17, 1/17)", "equivalent_wavevectors": 8, "frequency_cm-1": 21, "speed_km_per_s": 4.0, "lifetime_ps": 45, "percent_of_heat": 3.6}, {"branch": 3, "at": "q = (3/17, 1/17, 1/17)", "equivalent_wavevectors": 24, "frequency_cm-1": 39, "speed_km_per_s": 3.7, "lifetime_ps": 22, "percent_of_heat": 3.2}, {"branch": 1, "at": "q = (1/17, 1/17, 1/17)", "equivalent_wavevectors": 8, "frequency_cm-1": 11, "speed_km_per_s": 2.0, "lifetime_ps": 130, "percent_of_heat": 2.6}, {"branch": 2, "at": "q = (1/17, 1/17, 1/17)", "equivalent_wavevectors": 8, "frequency_cm-1": 11, "speed_km_per_s": 2.0, "lifetime_ps": 130, "percent_of_heat": 2.6}, {"branch": 1, "at": "q = (2/17, 2/17, 0)", "equivalent_wavevectors": 12, "frequency_cm-1": 17, "speed_km_per_s": 2.0, "lifetime_ps": 110, "percent_of_heat": 2.4}, {"branch": 3, "at": "q = (2/17, 2/17, 0)", "equivalent_wavevectors": 12, "frequency_cm-1": 34, "speed_km_per_s": 3.8, "lifetime_ps": 20, "percent_of_heat": 1.7}, {"branch": 3, "at": "q = (5/17, 3/17, 1/17)", "equivalent_wavevectors": 48, "frequency_cm-1": 66, "speed_km_per_s": 3.0, "lifetime_ps": 9.5, "percent_of_heat": 1.6}], "heat_capacity_weighted_anharmonic_linewidth_percent_of_frequency": 1.6, "cubic_forces_at_classical_thermal_displacements_percent_of_harmonic": 22, "four_phonon_percent_of_heat_carrying_phonons_scattering": 13, "tunnelling_percent_of_conductivity": 2}, "ground_state": {"method": "r²SCAN", "program": "dft", "energy_above_hull_meV_per_atom": 0, "magnetic_order": "none"}, "notes_on_the_results": {"notes": ["The conductivity would be 18% higher without four-phonon scattering, and 1% higher in the relaxation-time approximation.", "Our own correction for the longest sound waves, which phono3py's mesh samples poorly, gives 8% of the conductivity.", "By the fitted force constants, the lowest optical mode at Γ is 134 cm⁻¹, with 60% of its kinetic energy on Pt, 21% on Sb and 19% on Lu; and the lowest mode of the waves that double the cell, at L, is 64 cm⁻¹, moving the atoms mostly across the wavevector, with 61% of its kinetic energy on Pt and 30% on Lu. A mode can be low because its atoms are heavy, so these shares needn't show which atom is held most loosely.", "A separate calculation of its harmonic spectrum, by frozen waves, found no imaginary mode at its own wavevectors.", "The remaining notes are on the crystal's structure and ground state.", "Without spin–orbit coupling, a narrow gap in r²SCAN of a compound of Sb, Te, Hg or Tl can be too wide as well as too narrow."]}, "run_times": {"this_property": ["Drawing of randomly displaced supercells: 1 s on 4 vCPUs (AMD EPYC).", "r²SCAN single point, 76 runs: from 13 s (27 atoms, 36 k-points) to 66 s (30 atoms, 80 k-points) on 16 vCPUs (AMD EPYC), summing to 32 min.", "r²SCAN single point, 6 runs (18 atoms, 36 k-points): 31 to 39 s each on 4 vCPUs (AMD EPYC), summing to 3.6 min.", "phono3py and FourPhonon, phonon Boltzmann transport with three-phonon scattering and randomly sampled four-phonon processes, after a fit of force constants to given forces (3 atoms, 4,913 three-phonon q-points): 78 s on 16 vCPUs (Intel Xeon).", "Together these used 9.1 vCPU-hours."]}}